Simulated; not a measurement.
{"property": "the formation energy of a kink in a step, from a kinked vicinal face", "crystal": "fcc Pt", "terrace": "(111)", "step": "the A step (close-packed, with a square microfacet)", "kinked_faces": "(659)", "series": ["Kinks in the A step (close-packed, with a square microfacet) on Pt(111), by the kinks' spacing", "Kinks every 3.5 periods in the A step (close-packed, with a square microfacet) between the (111) terraces of fcc crystals, by the crystal"], "method": "Plane-wave PAW DFT in VASP 6.6.1, in r²SCAN+rVV10, PBEsol, RPBE and LDA, with the dataset Pt (made for PBE), a cutoff of 400 eV and 0.3 eV of first-order Methfessel–Paxton smearing, from which the energies are extrapolated to none. In rVV10, b is 11.95. PBEsol relaxed the atoms, keeping their symmetry, until no force passed 0.007 eV/Å, with rough real-space projectors and at least 8 k-points in the whole zone. Each method's energy is a single point on that structure, stretched to the method's own bulk lattice, on at least 46 k-points in PBEsol and as dense a mesh in the others. Each slab's energy includes a small correction for the truncation of its Ewald sum. The runs have no spin. There is no spin–orbit, zero-point or thermal term. No reconstruction was tried, though some real faces and edges have one.", "definitions": "At a kink a step moves sideways by one row of atoms. Its energy is that of a vicinal face with regularly kinked steps, less that of its terraces, from flat slabs, and less that of the same length of straight step, from a vicinal face with nearly the same terraces' width and thickness. It includes the kinks' interaction at this spacing. The distance between thermal kinks is an estimate for independent single kinks with no vibrational entropy: a × (1 + exp(ε/kT)/2), where a is the spacing of the edge's atoms and ε is the kink's energy. Each slab was cut from the bulk crystal with a centre of inversion, so that its two faces are alike, and no atom is held. Lengths are in Å, and atoms are listed from the outermost in. Neighbours are those within 3.32 Å as cut. An atom's move and the mean change in its distances to them are from the slab as cut. Its d centre is the mean energy of its filled d states, relative to the Fermi level.", "kink_energy_meV": {"r²SCAN+rVV10": 171, "PBEsol": 186, "RPBE": 132, "LDA": 198}, "changes_in_PBEsol's_kink_energy_in_numerical_checks": {"slabs about 12.5 Å thick in place of 18": "+17 meV (9%)", "a k-mesh about 1.25 times as coarse each way": "+10 meV (5%)"}, "trial_with_spin": "In r²SCAN+rVV10, on the relaxation's k-mesh and begun with 1 μB on each transition-metal atom, the thinner kinked slab kept no moment over 0.05 μB.", "mean_distance_between_thermal_kinks_nm": {"25 °C": {"r²SCAN+rVV10": 110.0, "PBEsol": 190.0, "RPBE": 24.0, "LDA": 300.0}, "200 °C": {"r²SCAN+rVV10": 9.5, "PBEsol": 14.0, "RPBE": 3.8, "LDA": 18.0}, "400 °C": {"r²SCAN+rVV10": 2.9, "PBEsol": 3.7, "RPBE": 1.6, "LDA": 4.5}}, "straight_step's_energy_at_this_thickness_meV_per_period": {"r²SCAN+rVV10": 364, "PBEsol": 383, "RPBE": 266, "LDA": 406}, "in_PBEsol": {"kinked_slabs": [{"kinks'_spacing_ang": 9.7, "terraces'_mean_width_ang": 9.1, "missing_neighbours_per_kink_beyond_the_straight_step's": 1.0, "fall_in_the_kink's_energy_by_relaxation_meV": 133, "face": "(659)", "atoms": {"Pt": 106}, "thickness_in_the_terrace's_layers": 8.0, "cell_ang": [[9.985, 0.0, 0.0], [0.768, 9.153, 0.0], [0.0, 0.0, 29.3]], "upper_face's_atoms_that_lack_neighbours": ["Pt at 6.39 6.10 23.05; 6 neighbours; moved by +0.06 -0.28 -0.23; bonds -3.9%; d centre -2.56 eV", "Pt at 8.99 5.50 22.90; 7 neighbours; moved by -0.04 -0.24 -0.21; bonds -2.8%; d centre -2.66 eV", "Pt at 1.64 4.90 22.75; 7 neighbours; moved by -0.09 -0.19 -0.19; bonds -2.4%; d centre -2.64 eV", "Pt at 4.37 4.31 22.65; 8 neighbours; moved by -0.04 -0.13 -0.13; bonds -1.1%; d centre -2.69 eV", "Pt at 7.07 3.61 22.56; 9 neighbours; moved by -0.04 -0.20 -0.06; bonds -0.7%; d centre -2.82 eV", "Pt at 9.75 2.99 22.41; 9 neighbours; moved by -0.04 -0.17 -0.05; bonds -0.7%; d centre -2.83 eV", "Pt at 2.48 2.42 22.26; 9 neighbours; moved by -0.02 -0.09 -0.03; bonds -0.8%; d centre -2.86 eV", "Pt at 5.15 1.76 22.13; 9 neighbours; moved by -0.03 -0.11 +0.01; bonds -0.6%; d centre -2.81 eV", "Pt at 7.84 1.12 22.00; 9 neighbours; moved by -0.03 -0.11 +0.03; bonds -0.8%; d centre -2.83 eV", "Pt at 0.54 0.51 21.85; 9 neighbours; moved by -0.04 -0.07 +0.05; bonds -0.8%; d centre -2.82 eV", "Pt at 3.98 9.07 21.71; 9 neighbours; moved by -0.06 -0.01 +0.07; bonds -0.7%; d centre -2.79 eV", "Pt at 6.68 8.38 21.64; 10 neighbours; moved by -0.04 -0.06 +0.17; bonds +0.7%; d centre -2.85 eV", "Pt at 9.39 7.75 21.46; 10 neighbours; moved by -0.02 -0.05 +0.15; bonds +0.7%; d centre -2.84 eV", "Pt at 2.06 7.15 21.34; 10 neighbours; moved by -0.05 +0.00 +0.20; bonds +0.6%; d centre -2.84 eV", "Pt at 4.68 6.55 21.09; 11 neighbours; moved by -0.12 +0.04 +0.11; bonds +0.4%; d centre -3.10 eV"]}], "straight_slab": {"terraces'_width_ang": 8.8, "face": "(335)", "atoms": {"Pt": 29}, "thickness_in_the_terrace's_layers": 7.9, "cell_ang": [[2.769, 0.0, 0.0], [1.385, 9.08, 0.0], [0.0, 0.0, 28.7]], "upper_face's_atoms_that_lack_neighbours": ["Pt at 1.38 5.07 22.51; 7 neighbours; moved by +0.00 -0.21 -0.21; bonds -2.2%; d centre -2.61 eV", "Pt at 2.77 2.81 22.06; 9 neighbours; moved by +0.00 -0.15 -0.05; bonds -0.7%; d centre -2.84 eV", "Pt at 1.38 0.56 21.57; 9 neighbours; moved by +0.00 -0.07 +0.05; bonds -0.7%; d centre -2.84 eV", "Pt at 1.38 7.37 21.09; 10 neighbours; moved by +0.00 -0.02 +0.17; bonds +0.7%; d centre -2.83 eV"]}}, "bulk_lattices_ang": {"r²SCAN+rVV10": {"a": 3.935}, "PBEsol": {"a": 3.917}, "RPBE": {"a": 3.991}, "LDA": {"a": 3.902}}, "run_times": ["r²SCAN+rVV10 fit of a bulk lattice, in VASP (1 atoms): 153 s on 16 vCPUs (AMD EPYC).", "PBEsol fit of a bulk lattice, in VASP (1 atoms): 38 s on 16 vCPUs (AMD EPYC).", "RPBE fit of a bulk lattice, in VASP (1 atoms): 43 s on 16 vCPUs (AMD EPYC).", "LDA fit of a bulk lattice, in VASP (1 atoms): 37 s on 16 vCPUs (AMD EPYC).", "PBEsol relaxation of a slab, in VASP, 10 runs (4 to 29 atoms): 54 to 828 s each on 16 vCPUs (AMD EPYC, Intel Xeon).", "r²SCAN+rVV10 single point of a slab, in VASP, 9 runs (4 to 29 atoms): 139 to 1,878 s each on 16 vCPUs (AMD EPYC, Intel Xeon).", "PBEsol relaxation of a slab, in VASP, which ended unfinished (106 atoms): 7,354 s on 32 vCPUs (AMD EPYC).", "PBEsol relaxation of a slab, in VASP, 2 runs (74 to 106 atoms): 1,296 to 2,839 s each on 32 vCPUs (AMD EPYC, Intel Xeon).", "r²SCAN+rVV10 single point of a slab, in VASP, 2 runs (74 to 106 atoms): 2,604 to 19,813 s each on 32 vCPUs (AMD EPYC).", "PBEsol single point of a slab, in VASP, 11 runs (4 to 29 atoms): 28 to 697 s each on 16 vCPUs (AMD EPYC, Intel Xeon).", "PBEsol single point of a slab, in VASP, 3 runs (74 to 106 atoms): 2,886 to 9,176 s each on 32 vCPUs (AMD EPYC).", "RPBE single point of a slab, in VASP, 9 runs (4 to 29 atoms): 38 to 759 s each on 16 vCPUs (AMD EPYC, Intel Xeon).", "RPBE single point of a slab, in VASP (106 atoms): 12,000 s on 32 vCPUs (AMD EPYC).", "LDA single point of a slab, in VASP, 9 runs (4 to 29 atoms): 36 to 970 s each on 16 vCPUs (AMD EPYC, Intel Xeon).", "LDA single point of a slab, in VASP (106 atoms): 12,502 s on 32 vCPUs (AMD EPYC)."]}